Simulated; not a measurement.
{"formula": "BaErAgS3", "space_group": "C2/m", "property": "vacancy", "of": {"defect": "S vacancy", "site": ["S", "2d", 0, 0.5, 0.5], "charge": 0}, "method": {"name": "r²SCAN supercell, relaxed in a fixed cell", "program": "our DFT code", "known_error": "In 25 pure metals the vacancy's energy was 0.3 eV from the measured one on average and up to 1.1 eV off, and five vacancies other than O's in compounds with a gap were 0.2 to 1.1 eV too low; no alloy or metallic compound was checked, and of magnetic compounds only two oxides, whose O vacancies were 0.3 and 0.9 eV too high."}, "notes": ["It is in a supercell of 72 atoms that repeats every 12.1 Å.", "The 4f electrons of Er are held in the core, so a vacancy's electrons or holes can't change their number here. If they do in the real crystal, the vacancy takes less energy.", "In the compound the chemical potential of S is at most its element's, and wherever it is lower, the vacancy costs less by as much.", "Only the neutral defect was calculated, though in a crystal with a gap a charged one may cost less.", "An element's sites are numbered in the order in which the structure lists them.", "The remaining notes are on the crystal's structure and ground state.", "Er is calculated as trivalent, with its 4f electrons held in the core, so their moment and levels are left out. Its PAW file is pslibrary's, regenerated with an added f projector that was set by agreement with VASP.", "r²SCAN puts Cu's and Ag's filled d levels too high, so such a compound's gap is typically 0.6 to 1.1 eV too narrow, and can close."], "structure": {"cell": {"a": 17.442, "b": 4.03, "c": 8.553, "beta": 102.87}, "sites": [["Ag", "4i", 0.0188, 0, 0.7104], ["Ba", "4i", 0.3642, 0, 0.9296], ["Er", "4i", 0.3363, 0, 0.4198], ["S", "2a", 0, 0, 0], ["S", "2d", 0, 0.5, 0.5], ["S", "4i", 0.1748, 0, 0.3707], ["S", "4i", 0.1763, 0, 0.7997]], "relaxed_in": "r²SCAN", "starting_structure": "a measured one from the Crystallography Open Database"}, "values": {"formation_energy_with_its_atom_put_in_its_element_eV": 2.45, "the_same_with_no_atom_moved_eV": 3.91, "element_as": "orthorhombic S₈ (space group Fddd)", "change_of_net_moment_without_4f_moments_muB": 0.0}, "ground_state": {"method": "r²SCAN", "program": "our DFT code", "energy_above_hull_meV_per_atom": 11, "magnetic_order_without_4f_moments": "none"}, "notes_on_the_results": {"notes": ["Of the sites that DFT relaxed, the cheapest is S2.", "Relaxing moves the nearest atoms: 4 Ag by 0.70 Å inwards; 2 Er by 0.18 Å outwards. The distances that shorten by 0.4 Å or more, to under 3.6 Å, are 2 Ag–Ag from 3.51 to 2.77 Å and 2 Ag–Ag from 4.03 to 2.80 Å.", "The crystal's gap in r²SCAN is 1.26 eV, and the vacancy leaves no level deep in it, and no free electrons or holes. Its filled levels lie in the valence band or near it, so any electrons that it frees lie that low, which doesn't rule out a deep donor.", "A learned potential (PET-OMat) gave DFT its first guesses. It also pushed the atoms around this vacancy to look for other minima, and the lowest that it reached in that way led DFT to the same energy as another starting structure. From the undistorted crystal, DFT reached the same energy. Also relaxed: S1, 0.64 eV higher (its largest move is Ag's 1.19 Å and its shortest new contact is Ag–Ag at 2.76 Å). Further sites were relaxed only with that potential, which puts S4 and S3 higher, though it can misrank them."]}, "run_times": {"this_property": ["The learned potential PET-OMat, relaxations of a supercell with a vacancy (71 atoms, 4 defect positions): 69 s on 16 vCPUs (AMD EPYC).", "Our DFT code, r²SCAN relaxation in a fixed cell, 6 runs (4 k-points): from 28 s (72 atoms, 5 steps) to 55 s (71 atoms, 9 steps) on 16 vCPUs (AMD EPYC), summing to 3.9 min.", "Our DFT code, r²SCAN single point, 13 runs (71 atoms): from 14 s (4 k-points) to 44 s (4 k-points, spin-polarised) on 16 vCPUs (AMD EPYC), summing to 6.0 min.", "Our DFT code, r²SCAN single point, 2 runs (12 atoms): 11 s (24 k-points) and 33 s (72 k-points) on 4 vCPUs (AMD EPYC).", "Together these used 3.0 vCPU-hours.", "Its runs, timed or not, include those on the perfect crystal, but not any shared ones behind its element's energy."]}}